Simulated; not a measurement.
{"formula": "Ag3Au2Ga", "space_group": "Pmm2", "property": "Bader charges", "method": {"name": "r²SCAN, with Bader's analysis of the density", "program": "our DFT code", "known_error": "In our tests on over 100 crystals, our DFT code's and VASP's mean charges of an element differed by 0.01 e in the median, and by about 0.3 e at most, in perchlorates, where our DFT code's match a calculation with all the electrons."}, "notes": ["Sites are numbered by element in the order of the structure's list, and are given only where an element's atoms differ by 0.05 e or more.", "A Bader charge is not an oxidation state: in a salt it's usually smaller, and in an alloy it also counts how the atoms share the space.", "Our own script averages the atoms' charges, and gives any maximum of the density on a bond between two like atoms of a non-metal or metalloid to those atoms.", "Electrons between the atoms, as in an electride, count as an atom's unless the density has a maximum there.", "The values leave out spin–orbit coupling."], "values": {"mean_charges_e": {"Ag": 0.1, "Au": -0.34, "Ga": 0.39}, "charges_of_unlike_sites_e": {"Ag1": 0.05, "Ag2": 0.14, "Ag3": 0.1}, "mean_basin_volumes_Å3": {"Ag": 16.4, "Au": 19.9, "Ga": 14.6}}, "structure": {"cell": {"a": 2.811, "b": 4.612, "c": 7.991}, "sites": [["Ag", "1a", 0, 0, 0], ["Ag", "1a", 0, 0, 0.3382], ["Ag", "1b", 0, 0.5, 0.514], ["Au", "1c", 0.5, 0, 0.6742], ["Au", "1d", 0.5, 0.5, 0.1697], ["Ga", "1b", 0, 0.5, 0.8426]], "relaxed_in": "r²SCAN", "starting_structure": "a calculated one from the Alexandria database"}, "ground_state": {"method": "r²SCAN", "program": "our DFT code", "energy_above_hull_meV_per_atom": 108, "magnetic_order": "none"}, "run_times": {"this_property": ["Our DFT code, r²SCAN single point with Bader charges (6 atoms, 840 k-points): 47 s on 4 vCPUs (Intel Xeon)."]}}